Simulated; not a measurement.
{"formula": "CuAl2CrTi2S8", "space_group": "Cm", "property": "lattice thermal conductivity", "of": {"temperature_K": 300}, "method": {"name": "the phonons' Boltzmann equation with three-phonon, four-phonon and isotope scattering but none by electrons or spins, and wave-like tunnelling between branches, on forces from r²SCAN", "program": "The DFT code, phono3py 4.13 and FourPhonon 1.3, with our own scripts for the force constants", "known_error": "In our test of r²SCAN near 300 K on 44 crystals that are bonded in three dimensions, it lay typically 13% above single crystals' measured values and 50% above polycrystals', and one in ten was off by a factor of 2. None of those was a metal or a magnet, or held hydrogen."}, "notes": ["The crystal is taken as perfectly ordered, and any mixing of its elements on one kind of site, as in a solid solution, would usually lower the conductivity, and greatly if their masses differ widely.", "The conductivity is a mean over directions, for the perfect lattice as it is at 0 K, whether or not that survives to this temperature.", "The force constants were fitted to the forces in 70 randomly displaced supercells, without the long-range forces of Born charges, which need a gap.", "In r²SCAN the crystal has no gap, or one of under 0.1 eV. Heat that electrons carry, which is most of a good metal's, is left out, and so is their scattering of phonons. In our test, InAs, InSb and black phosphorus, whose calculated gaps are under 0.1 eV, came within 13% of their measured conductivities. Cu, TiC and θ-TaN came within 15% of the lattice's part in published calculations that have that scattering, but W was 4 times as high. Al was about 2 to 3.5 times as high as published even without it. TiN, HfN, TaC and NbC, which were checked for their high values, were 4 to 9 times as high as published lattice parts.", "The strongest bonds set the cubic forces' share, which says little of a loosely held atom.", "The carriers' medians are weighted by the heat that each mode carries, and that of the free path needn't be the product of the other two. These medians follow whichever modes still carry the heat, so more scattering can raise them.", "Branches are counted from the lowest at each wavevector.", "The phonons' mesh has 630 wavevectors, and a listed mode's share of the heat is that of all its equivalent wavevectors together. The modes nearest Γ also stand for the longer waves that the mesh misses, so their shares, and those of the lowest frequencies, depend on the mesh.", "Tunnelling between branches is in the conductivity, and is left out of the shares of the heat and of the medians.", "An element's sites are numbered in the order in which the structure lists them.", "The heat capacity and the diffusivity too are the vibrations' alone.", "The supercells' electrons are smeared by 0.2 eV, which weakens any anomaly that comes from the Fermi surface.", "Wavevectors q are in the reciprocal axes of the conventional cell.", "The remaining notes are on the crystal's structure and ground state.", "r²SCAN can give a metal moments that are too large, or that the real one lacks, and can choose the wrong order."], "caution": "Some of these results are doubtful; see the notes after them.", "values": {"conductivity_W_per_m_K": 8.1, "conductivity_by_axis_W_per_m_K": {"a": 8.2, "b": 8.2, "c": 8.0}, "isotopically_pure_conductivity_W_per_m_K": 8.2, "conductivity_in_100_nm_grains_W_per_m_K": 3.6, "conductivity_by_axis_within_one_100_nm_grain_W_per_m_K": {"a": 3.6, "b": 3.7, "c": 3.7}, "frequency_below_which_heat_is_carried_in_100_nm_grains_cm-1": {"50%": 70, "90%": 159}, "percent_of_heat_by_the_lowest_three_branches_in_100_nm_grains": 83, "lattice_thermal_diffusivity_mm2_per_s": 4.0, "isochoric_heat_capacity_MJ_per_m3_K": 2.02, "heat_carriers": {"median_free_path_nm": 140, "median_speed_km_per_s": 3.6, "median_lifetime_ps": 33, "percent_of_heat_capacity_that_carries_half_the_heat": 0.36}, "frequency_below_which_heat_is_carried_cm-1": {"50%": 51, "90%": 94}, "percent_of_heat_by_frequency_cm-1": {"0 to 40": 33, "40 to 60": 31, "60 to 80": 18, "80 to 100": 9, "100 to 120": 2, "120 to 140": 1, "140 to 160": 2, "over 160": 4}, "percent_of_heat_by_branch": {"1": 27, "2": 40, "3": 25, "4": 0, "5": 0, "6": 0, "7 to 42": 7}, "modes_that_carry_the_most_heat": [{"branch": 2, "at": "q = (1/5, 0, 0)", "equivalent_wavevectors": 2, "frequency_cm-1": 26, "speed_km_per_s": 3.8, "lifetime_ps": 180, "percent_of_heat": 3.3}, {"branch": 2, "at": "q = (0, 1/9, 0)", "equivalent_wavevectors": 2, "frequency_cm-1": 21, "speed_km_per_s": 3.9, "lifetime_ps": 220, "percent_of_heat": 3.2}, {"branch": 3, "at": "q = (0, 1/9, 0)", "equivalent_wavevectors": 2, "frequency_cm-1": 36, "speed_km_per_s": 6.6, "lifetime_ps": 76, "percent_of_heat": 3.2}, {"branch": 2, "at": "q = (1/5, 1/9, −1/7)", "equivalent_wavevectors": 4, "frequency_cm-1": 34, "speed_km_per_s": 3.7, "lifetime_ps": 100, "percent_of_heat": 2.9}, {"branch": 3, "at": "q = (1/5, 0, −1/7)", "equivalent_wavevectors": 2, "frequency_cm-1": 47, "speed_km_per_s": 6.6, "lifetime_ps": 49, "percent_of_heat": 2.8}, {"branch": 3, "at": "q = (1/5, 1/9, 0)", "equivalent_wavevectors": 4, "frequency_cm-1": 57, "speed_km_per_s": 6.5, "lifetime_ps": 32, "percent_of_heat": 2.7}, {"branch": 1, "at": "q = (1/5, 0, 0)", "equivalent_wavevectors": 2, "frequency_cm-1": 25, "speed_km_per_s": 3.7, "lifetime_ps": 150, "percent_of_heat": 2.6}, {"branch": 1, "at": "q = (1/5, 1/9, −1/7)", "equivalent_wavevectors": 4, "frequency_cm-1": 33, "speed_km_per_s": 3.8, "lifetime_ps": 87, "percent_of_heat": 2.6}], "heat_capacity_weighted_anharmonic_linewidth_percent_of_frequency": 1.2, "cubic_forces_at_classical_thermal_displacements_percent_of_harmonic": 18, "four_phonon_percent_of_heat_carrying_phonons_scattering": 5, "tunnelling_percent_of_conductivity": 2}, "structure": {"cell": {"a": 12.232, "b": 6.979, "c": 7.165, "beta": 124.82}, "sites": [["Cu", "2a", 0, 0, 0], ["Al", "2a", 0.2568, 0, 0.7612], ["Al", "2a", 0.6233, 0, 0.8801], ["Cr", "2a", 0.6273, 0, 0.3699], ["Ti", "4b", 0.3657, 0.2808, 0.3686], ["S", "2a", 0.3811, 0, 0.6169], ["S", "2a", 0.3822, 0, 0.1485], ["S", "2a", 0.8608, 0, 0.1102], ["S", "2a", 0.8636, 0, 0.6192], ["S", "4b", 0.1174, 0.2619, 0.6189], ["S", "4b", 0.1265, 0.2668, 0.1263]], "relaxed_in": "r²SCAN", "starting_structure": "a calculated one from the Materials Project"}, "ground_state": {"method": "r²SCAN", "program": "dft", "energy_above_hull_meV_per_atom": 28, "magnetic_order": "antiferromagnetic"}, "notes_on_the_results": {"notes": ["The forces are those of the antiferromagnetic state that was calculated, at 0 K. Its spins then have less symmetry than the crystal, so the fit averages the force constants over their domains, and misses the harmonic forces by 1.5%. Heat that the spins carry is left out, and so is their scattering of phonons. That scattering would lower the lattice's part, above all where the spins are disordered.", "The conductivity would be 5% higher without four-phonon scattering, and unchanged in the relaxation-time approximation.", "Our own correction for the longest sound waves, which phono3py's mesh samples poorly, gives 18% of the conductivity.", "The grains' walls are taken to scatter every phonon. The conductivity in grains includes 0.19 W/(m K) of tunnelling, which was calculated again with the walls' scattering added to the modes' widths. The values by axis within one grain include tunnelling.", "By the fitted force constants, the lowest optical mode at Γ is 117 cm⁻¹, moving the atoms mostly along b, with 59% of its kinetic energy on Cu, 21% on S and 19% on Ti; and the lowest mode of the waves that double the cell, at q = (0, 0, 1/2), is 72 cm⁻¹, moving the atoms mostly along b, with 40% of its kinetic energy on S (12% on S6), 25% on Ti, 22% on Cu and 10% on Cr. A mode can be low because its atoms are heavy, so these shares needn't show which atom is held most loosely.", "A separate calculation of its harmonic spectrum, by frozen waves, found no imaginary mode at its own wavevectors.", "The remaining notes are on the crystal's structure and ground state.", "The ground state's bands, in r²SCAN, touch or overlap only slightly, and that functional can close a real gap."]}, "run_times": {"this_property": ["Drawing of randomly displaced supercells: 4 s on 4 vCPUs (AMD EPYC).", "r²SCAN single point, 74 runs (spin-polarised): from 55 s (84 atoms, 16 k-points) to 12 min (140 atoms, 16 k-points) on 16 vCPUs, summing to 4.7 h.", "phono3py and FourPhonon, phonon Boltzmann transport with three-phonon scattering and randomly sampled four-phonon processes, after a fit of force constants to given forces (14 atoms, 630 three-phonon q-points): 13 min on 16 vCPUs (AMD EPYC).", "Together these used 78 vCPU-hours."]}}